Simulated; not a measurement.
{"formula": "Cr3Se3S", "space_group": "Cm", "property": "lattice thermal conductivity", "of": {"temperature_K": 600}, "method": {"name": "the phonons' Boltzmann equation with three-phonon, four-phonon and isotope scattering but none by electrons or spins, and wave-like tunnelling between branches, on forces from r²SCAN", "program": "The DFT code, phono3py 4.13 and FourPhonon 1.3, with our own scripts for the force constants", "known_error": "In our test on six metals, against the lattice's part in published calculations that have the electrons' scattering, three came within 15% and three were about 2 to 4 times too high, and four carbides and nitrides that we checked for their high values were 4 to 9 times too high."}, "notes": ["Se and S are ordered here on sites with like surroundings, over which a real sample may mix them at random. The conductivity is the ordered model's. Scattering by disorder is left out, so the disordered alloy's may be several times lower, above all where it mixes unlike masses.", "The conductivity is a mean over directions, for the perfect lattice as it is at 0 K, whether or not that survives to this temperature.", "The force constants were fitted to the forces in 206 randomly displaced supercells, without the long-range forces of Born charges, which need a gap.", "The forces are those of the ferromagnetic state that was calculated, at 0 K. Heat that the spins carry is left out, and so is their scattering of phonons. That scattering would lower the lattice's part, above all where the spins are disordered.", "In r²SCAN the crystal has no gap, or one of under 0.1 eV. Heat that electrons carry, which is most of a good metal's, is left out, and so is their scattering of phonons. In our test, InAs, InSb and black phosphorus, whose calculated gaps are under 0.1 eV, came within 13% of their measured conductivities. Cu, TiC and θ-TaN came within 15% of the lattice's part in published calculations that have that scattering, but W was 4 times as high. Al was about 2 to 3.5 times as high as published even without it. TiN, HfN, TaC and NbC, which were checked for their high values, were 4 to 9 times as high as published lattice parts.", "The strongest bonds set the cubic forces' share, which says little of a loosely held atom.", "The carriers' medians are weighted by the heat that each mode carries, and that of the free path needn't be the product of the other two. These medians follow whichever modes still carry the heat, so more scattering can raise them.", "Branches are counted from the lowest at each wavevector.", "The phonons' mesh has 1,530 wavevectors, and a listed mode's share of the heat is that of all its equivalent wavevectors together. The modes nearest Γ also stand for the longer waves that the mesh misses, so their shares, and those of the lowest frequencies, depend on the mesh.", "Tunnelling between branches is in the conductivity, and is left out of the shares of the heat and of the medians.", "An element's sites are numbered in the order in which the structure lists them.", "The heat capacity and the diffusivity too are the vibrations' alone.", "The supercells' electrons are smeared by 0.2 eV, which weakens any anomaly that comes from the Fermi surface.", "Wavevectors q are in the reciprocal axes of the conventional cell.", "The remaining notes are on the crystal's structure and ground state.", "Without a U, r²SCAN can turn an insulating sulfide or selenide with moments into a metal, as r²SCAN did GaV₄S₈ in our tests, though most such metals had no gap in HSE06 either.", "r²SCAN can give a metal moments that are too large, or that the real one lacks, and can choose the wrong order.", "r²SCAN's large moments on Cr made several metals' volumes over 5% too large in our tests."], "values": {"conductivity_W_per_m_K": 2.4, "conductivity_by_axis_W_per_m_K": {"a": 2.0, "b": 3.3, "c": 2.0}, "principal_conductivities_W_per_m_K": [1.8, 2.1, 3.3], "isotopically_pure_conductivity_W_per_m_K": 2.4, "conductivity_in_100_nm_grains_W_per_m_K": 2.0, "conductivity_by_axis_within_one_100_nm_grain_W_per_m_K": {"a": 1.6, "b": 2.9, "c": 1.7}, "frequency_below_which_heat_is_carried_in_100_nm_grains_cm-1": {"50%": 72, "90%": 137}, "percent_of_heat_by_the_lowest_three_branches_in_100_nm_grains": 79, "lattice_thermal_diffusivity_mm2_per_s": 1.1, "isochoric_heat_capacity_MJ_per_m3_K": 2.09, "heat_carriers": {"median_free_path_nm": 11, "median_speed_km_per_s": 2.5, "median_lifetime_ps": 4.2, "percent_of_heat_capacity_that_carries_half_the_heat": 2.1}, "frequency_below_which_heat_is_carried_cm-1": {"50%": 65, "90%": 130}, "percent_of_heat_by_frequency_cm-1": {"0 to 40": 24, "40 to 60": 19, "60 to 80": 21, "80 to 100": 15, "100 to 120": 9, "120 to 140": 5, "140 to 160": 3, "over 160": 4}, "percent_of_heat_by_branch": {"1": 26, "2": 28, "3": 28, "4": 3, "5": 3, "6": 3, "7 to 21": 8}, "modes_that_carry_the_most_heat": [{"branch": 3, "at": "q = (0, 1/17, 0)", "equivalent_wavevectors": 2, "frequency_cm-1": 28, "speed_km_per_s": 5.0, "lifetime_ps": 26, "percent_of_heat": 2.1}, {"branch": 3, "at": "q = (1/5, 0, 0)", "equivalent_wavevectors": 2, "frequency_cm-1": 26, "speed_km_per_s": 4.6, "lifetime_ps": 28, "percent_of_heat": 1.9}, {"branch": 3, "at": "q = (1/45, 1/17, −1/9)", "equivalent_wavevectors": 4, "frequency_cm-1": 40, "speed_km_per_s": 4.6, "lifetime_ps": 11, "percent_of_heat": 1.4}, {"branch": 3, "at": "q = (2/9, 1/17, −1/9)", "equivalent_wavevectors": 4, "frequency_cm-1": 43, "speed_km_per_s": 4.9, "lifetime_ps": 8.8, "percent_of_heat": 1.2}, {"branch": 3, "at": "q = (2/9, 0, −1/9)", "equivalent_wavevectors": 2, "frequency_cm-1": 32, "speed_km_per_s": 4.8, "lifetime_ps": 14, "percent_of_heat": 1.2}, {"branch": 1, "at": "q = (1/5, 1/17, 0)", "equivalent_wavevectors": 4, "frequency_cm-1": 20, "speed_km_per_s": 2.7, "lifetime_ps": 26, "percent_of_heat": 1.0}, {"branch": 3, "at": "q = (1/45, 0, −1/9)", "equivalent_wavevectors": 2, "frequency_cm-1": 31, "speed_km_per_s": 4.8, "lifetime_ps": 12, "percent_of_heat": 1.0}, {"branch": 2, "at": "q = (1/5, 1/17, 0)", "equivalent_wavevectors": 4, "frequency_cm-1": 22, "speed_km_per_s": 2.8, "lifetime_ps": 21, "percent_of_heat": 0.9}], "heat_capacity_weighted_anharmonic_linewidth_percent_of_frequency": 2.7, "cubic_forces_at_classical_thermal_displacements_percent_of_harmonic": 25, "four_phonon_percent_of_heat_carrying_phonons_scattering": 8, "tunnelling_percent_of_conductivity": 7}, "structure": {"cell": {"a": 13.402, "b": 3.64, "c": 6.325, "beta": 118.24}, "sites": [["Cr", "2a", 0, 0, 0], ["Cr", "2a", 0.2598, 0, 0.2529], ["Cr", "2a", 0.5256, 0, 0.4799], ["Se", "2a", 0.3819, 0, 0.0349], ["Se", "2a", 0.629, 0, 0.9499], ["Se", "2a", 0.8968, 0, 0.5365], ["S", "2a", 0.1278, 0, 0.4224]], "relaxed_in": "r²SCAN", "starting_structure": "a guess, made by putting other elements into another crystal's structure, and relaxing or resizing it with learned potentials"}, "ground_state": {"method": "r²SCAN", "program": "dft", "energy_above_hull_meV_per_atom": 3, "magnetic_order": "ferromagnetic"}, "notes_on_the_results": {"notes": ["The direction of the lowest principal value lies 26° from the normal to b and c.", "The conductivity would be 9% higher without four-phonon scattering, and 1% lower in the relaxation-time approximation.", "Our own correction for the longest sound waves, which phono3py's mesh samples poorly, gives 7% of the conductivity.", "The grains' walls are taken to scatter every phonon. The conductivity in grains includes 0.17 W/(m K) of tunnelling, which was calculated again with the walls' scattering added to the modes' widths. The values by axis within one grain include tunnelling.", "Tunnelling isn't calculated again for the mean values without four-phonon scattering and with one isotope of each element, but is held at 0.17 W/(m K).", "By the fitted force constants, the lowest optical mode at Γ is 115 cm⁻¹, moving the atoms mostly along a, with 87% of its kinetic energy on Se (45% on Se3 and 27% on Se2) and 11% on Cr; and the lowest mode of the waves that double the cell, at q = (0, 0, 1/2), is 51 cm⁻¹, moving the atoms mostly along a, with 52% of its kinetic energy on Se (25% on Se1 and 15% on Se2) and 39% on Cr (13% on Cr1 and 13% on Cr2). A mode can be low because its atoms are heavy, so these shares needn't show which atom is held most loosely.", "A separate calculation of its harmonic spectrum, by frozen waves, found no imaginary mode at its own wavevectors."]}, "run_times": {"this_property": ["Drawing of randomly displaced supercells: 2 s on 4 vCPUs (AMD EPYC).", "r²SCAN single point, 210 runs (spin-polarised): from 19 s (21 atoms, 36 k-points) to 82 s (35 atoms, 60 k-points) on 16 vCPUs, summing to 2.3 h.", "phono3py and FourPhonon, phonon Boltzmann transport with three-phonon scattering and randomly sampled four-phonon processes, after a fit of force constants to given forces (7 atoms, 1,530 three-phonon q-points): 5.8 min on 16 vCPUs (Intel Xeon).", "Together these used 39 vCPU-hours."]}}